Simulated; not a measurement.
{"material": "amorphous SiO₂/largely crystalline HfO₂ with an oxide layer of 75% Rb and 25% Nb", "family": "dipole layers between amorphous silica and largely crystalline hafnia", "design": {"dopant": "Nb", "codopant": "Rb", "share": 75}, "added_cations_1e14_per_cm2": {"Nb": 1.81, "Rb": 5.44}, "method": "Learned potentials made this structure. NEP89 quenched the two films, and PET-MAD relaxed them, and then, with every mass set to 25 u, melted the middle of the stack at 5000 K, held it at 3200 K for 4.5 ps, cooled it to 1400 K in 9 ps and then to 100 K, and relaxed it. r²SCAN at 500 eV (PAW, Γ point, dipole correction) then relaxed it for up to 12 steps, towards 0.12 eV/Å. Atoms tagged 0 stayed where the potentials put them, and those tagged 2 moved as one body. The undoped stacks' and crystalline oxides' values were calculated beforehand in the DFT code, with the same PAW files. A threshold shift is the vacuum step of a blank, which is the same stack with a layer of HfO₂, less this stack's.", "check_against_measurements": "This method missed its check: for six elements, differences between mean shifts were 0.32 V off, where 0.25 was allowed and predicting no change gives 0.44. That supports a large change's direction, and not its size. The other quantities are unchecked. No measured shift was compared for Nb. No measured shift was compared for Rb.", "limits": "There is no silicon channel, gate metal or fixed charge, and the layer was put at the interface by hand. The potentials have no explicit long-range electrostatics. PET-MAD's energies favour large dipoles more than r²SCAN's do, so it probably exaggerates differences between layers. The slab's free faces can set its gap. The melt's height is fixed by an assumed volume for each oxide, which the added thickness mostly repeats.", "note": "This is one small glass. Its step scatters from glass to glass by 0.6 to 1.2 V, depending on the layer, so only the mean of many is a prediction. A state's shares are as the DFT code divides it among the atoms, and another division would give other shares.", "zero_of_the_shifts": "The blank only adds HfO₂ to HfO₂, which should shift nothing, yet its vacuum step lies 0.26 ± 0.05 V from that of the stack with no layer, for an unknown cause. So the zero of these shifts is unsure by about that much, and those from the blank were mostly more negative than the measured ones.", "threshold_shift_of_all_cells_V": {"mean": -1.664, "standard_error": 0.115, "cells": 126, "mean_from_the_stack_with_no_layer": -1.396}, "r2SCAN": {"vacuum_step_hafnia_less_silica_eV": 0.052, "slab_gap_eV": 3.413, "highest_filled_state_shares": {"O": 0.93, "Si": 0.0, "Hf": 0.06, "Rb": 0.0, "Nb": 0.0}, "lowest_empty_state_shares": {"O": 0.33, "Si": 0.0, "Hf": 0.07, "Rb": 0.01, "Nb": 0.6}, "threshold_shift_V": -0.82, "largest_force_left_eV_per_angstrom": 0.105, "dopants": {"Nb": {"effective_coordination_number": 5.72, "oxygen_bond_angstrom": 1.995, "share_of_its_oxygens_on_Si": 0.31, "share_of_its_oxygens_on_Hf": 0.69}, "Rb": {"effective_coordination_number": 5.52, "oxygen_bond_angstrom": 2.912, "share_of_its_oxygens_on_Si": 0.68, "share_of_its_oxygens_on_Hf": 0.46}}, "Si_O_Si_bridges": 42, "oxygens_on_one_Si": 12, "O_O_bonds": 0}, "structure_from_the_learned_potentials": {"cell_angstrom": [10.5, 10.5, 29.0], "elements": "O Si Si O O Si Si O O Si O O O O O O Si Si O O O O O Si O O O O O Si O O Si Si Si O O O O O Si O Si O O Si O Si O O O O O O Si Si Si O Si O Si O O O O O Si Si Si O O O O O Hf O O O O O Hf O Hf O Hf O O O O Hf O O O O O Hf O Hf Hf O Hf O O Hf Hf O O O O Hf O O Hf O O Hf Hf O Hf Hf O Hf Hf O O O Hf O O O O Hf O Hf O O Hf Hf O O O O O O Rb Nb Rb O Rb O Rb O O O O Rb Nb Rb O O", "tags": "1000100101101101111100110000111110100111001011001001100111001011001001112222122121212212112222211222212112121122122112121111112121122112221111111111111111111111", "positions_angstrom": [[8.682, 2.713, 18.184], [0.858, 0.258, 6.431], [0.683, 7.931, 6.083], [0.767, 7.976, 7.713], [7.28, 2.481, 13.138], [5.648, 7.048, 6.338], [1.409, 3.101, 6.496], [5.52, 3.335, 11.317], [6.904, 7.275, 5.285], [1.325, 1.49, 12.127], [0.283, 0.169, 11.886], [8.52, 2.298, 7.959], [4.713, 2.236, 13.59], [5.75, 0.625, 11.713], [2.857, 6.079, 7.803], [0.583, 2.696, 12.877], [4.14, 8.453, 13.87], [5.9, 2.143, 12.478], [8.172, 10.087, 11.243], [2.017, 9.024, 9.977], [10.346, 3.455, 6.238], [1.143, 9.414, 5.549], [0.108, 5.375, 13.258], [9.68, 10.469, 10.733], [4.306, 6.373, 5.682], [8.108, 4.556, 6.737], [7.948, 8.412, 7.37], [8.141, 2.042, 5.485], [9.698, 1.392, 10.0], [8.524, 2.382, 9.55], [0.251, 5.608, 10.401], [3.068, 6.822, 10.477], [5.352, 3.689, 9.751], [8.178, 8.204, 5.749], [6.809, 0.209, 10.579], [1.36, 10.481, 7.954], [1.685, 6.778, 5.555], [1.976, 1.909, 10.631], [6.359, 9.611, 9.398], [0.867, 7.574, 11.916], [8.206, 0.493, 6.039], [6.148, 6.028, 7.486], [9.165, 5.338, 10.235], [6.993, 0.261, 7.134], [3.244, 7.774, 15.079], [2.298, 8.036, 11.231], [1.627, 2.932, 8.083], [8.802, 3.104, 6.562], [10.015, 9.329, 9.624], [5.395, 8.51, 7.067], [6.852, 3.969, 8.988], [8.919, 3.76, 10.298], [4.779, 5.224, 9.585], [9.749, 0.4, 6.553], [2.838, 5.842, 6.209], [2.522, 2.872, 9.46], [0.002, 6.201, 11.932], [5.42, 7.541, 13.614], [6.639, 9.308, 7.802], [1.596, 1.596, 5.863], [2.08, 9.767, 17.109], [2.412, 4.269, 5.923], [3.208, 8.52, 12.448], [7.132, 1.64, 9.912], [9.667, 7.594, 5.56], [8.064, 9.692, 5.044], [3.216, 5.667, 9.367], [0.899, 9.18, 8.804], [7.376, 5.182, 8.054], [2.424, 4.406, 9.964], [1.348, 8.287, 17.003], [4.166, 2.712, 9.129], [4.671, 6.534, 22.144], [4.341, 8.284, 23.955], [3.192, 10.034, 23.529], [7.149, 4.784, 23.909], [8.646, 4.649, 19.71], [9.594, 8.287, 23.953], [7.192, 10.038, 21.95], [0.755, 1.297, 20.371], [0.528, 1.284, 22.423], [9.029, 10.013, 18.115], [5.785, 4.784, 22.431], [2.284, 2.693, 15.027], [3.195, 3.034, 23.527], [1.897, 4.79, 23.905], [5.772, 3.02, 18.334], [7.198, 6.528, 21.948], [9.214, 6.585, 18.136], [4.844, 1.145, 18.346], [4.668, 3.034, 22.136], [4.667, 10.037, 22.145], [9.919, 6.538, 22.14], [1.896, 1.284, 23.895], [9.593, 4.79, 23.956], [2.396, 9.914, 19.934], [3.385, 4.546, 19.644], [8.448, 6.535, 23.533], [5.783, 1.286, 22.434], [9.591, 1.28, 23.951], [8.446, 3.035, 23.538], [4.487, 1.422, 16.4], [1.943, 3.038, 21.943], [2.022, 3.07, 19.89], [4.955, 5.042, 18.32], [7.198, 3.035, 21.951], [8.48, 1.107, 20.158], [9.919, 3.038, 22.147], [3.705, 6.717, 18.345], [0.71, 3.893, 14.602], [9.912, 10.034, 22.134], [7.152, 8.284, 23.901], [10.054, 4.602, 18.083], [1.943, 10.032, 21.942], [1.947, 6.534, 21.943], [7.298, 2.972, 19.776], [10.118, 8.325, 18.479], [4.337, 1.289, 23.955], [7.632, 6.391, 19.763], [3.195, 6.533, 23.53], [0.857, 4.779, 20.324], [2.695, 6.448, 16.515], [2.315, 6.437, 19.796], [3.23, 8.25, 20.307], [6.51, 6.263, 18.179], [2.428, 0.812, 13.066], [0.534, 4.788, 22.428], [2.047, 0.112, 15.783], [1.9, 8.286, 23.9], [6.151, 4.784, 20.293], [0.773, 8.23, 20.098], [8.446, 10.034, 23.531], [7.149, 1.289, 23.91], [9.946, 1.252, 18.792], [8.556, 8.317, 19.906], [4.339, 4.78, 23.95], [0.532, 8.288, 22.425], [5.781, 8.286, 22.431], [1.264, 5.866, 18.034], [3.278, 1.377, 19.637], [6.39, 10.348, 18.208], [5.99, 1.226, 20.279], [1.043, 10.317, 18.308], [4.398, 9.98, 14.36], [3.952, 4.945, 13.475], [7.319, 9.904, 19.809], [7.318, 1.639, 15.784], [3.463, 9.845, 17.983], [0.576, 9.05, 14.198], [0.781, 2.904, 18.322], [5.8, 8.292, 16.553], [6.131, 8.524, 20.302], [9.882, 4.161, 16.091], [1.814, 5.36, 15.188], [8.816, 6.221, 11.605], [7.686, 5.119, 14.185], [3.456, 1.238, 14.734], [6.167, 7.332, 11.1], [8.398, 6.017, 8.983], [4.304, 5.16, 16.457]]}, "structure_after_r2SCAN": {"cell_angstrom": [10.5, 10.5, 29.0], "elements": "O Si Si O O Si Si O O Si O O O O O O Si Si O O O O O Si O O O O O Si O O Si Si Si O O O O O Si O Si O O Si O Si O O O O O O Si Si Si O Si O Si O O O O O Si Si Si O O O O O Hf O O O O O Hf O Hf O Hf O O O O Hf O O O O O Hf O Hf Hf O Hf O O Hf Hf O O O O Hf O O Hf O O Hf Hf O Hf Hf O Hf Hf O O O Hf O O O O Hf O Hf O O Hf Hf O O O O O O Rb Nb Rb O Rb O Rb O O O O Rb Nb Rb O O", "tags": "1000100101101101111100110000111110100111001011001001100111001011001001112222122121212212112222211222212112121122122112121111112121122112221111111111111111111111", "positions_angstrom": [[9.029, 2.541, 17.952], [0.858, 0.258, 6.431], [0.683, 7.931, 6.083], [0.767, 7.976, 7.713], [7.407, 2.43, 12.925], [5.648, 7.048, 6.338], [1.409, 3.101, 6.496], [5.524, 3.299, 11.244], [6.904, 7.275, 5.285], [1.444, 1.43, 12.055], [0.346, 0.142, 11.862], [8.52, 2.298, 7.959], [4.843, 2.261, 13.533], [5.75, 0.608, 11.651], [2.857, 6.079, 7.803], [0.717, 2.668, 12.756], [4.354, 8.45, 13.725], [5.97, 2.122, 12.387], [8.208, 10.092, 11.247], [2.038, 9.008, 9.951], [10.346, 3.455, 6.238], [1.143, 9.414, 5.549], [0.112, 5.348, 13.192], [9.714, 10.474, 10.736], [4.306, 6.373, 5.682], [8.108, 4.556, 6.737], [7.948, 8.412, 7.37], [8.141, 2.042, 5.485], [9.738, 1.39, 9.989], [8.559, 2.377, 9.551], [0.293, 5.624, 10.341], [3.076, 6.793, 10.453], [5.354, 3.674, 9.697], [8.178, 8.204, 5.749], [6.847, 0.198, 10.567], [1.36, 10.481, 7.954], [1.685, 6.778, 5.555], [2.049, 1.818, 10.539], [6.394, 9.595, 9.393], [0.92, 7.566, 11.892], [8.206, 0.493, 6.039], [6.148, 6.028, 7.486], [9.206, 5.346, 10.195], [6.993, 0.261, 7.134], [3.571, 7.715, 14.968], [2.349, 8.03, 11.205], [1.627, 2.932, 8.083], [8.802, 3.104, 6.562], [10.018, 9.328, 9.62], [5.395, 8.51, 7.067], [6.852, 3.969, 8.988], [8.95, 3.772, 10.264], [4.779, 5.206, 9.548], [9.749, 0.4, 6.553], [2.838, 5.842, 6.209], [2.563, 2.838, 9.421], [0.045, 6.2, 11.887], [5.636, 7.574, 13.377], [6.639, 9.308, 7.802], [1.596, 1.596, 5.863], [2.396, 9.543, 16.871], [2.412, 4.269, 5.923], [3.302, 8.495, 12.384], [7.174, 1.617, 9.882], [9.667, 7.594, 5.56], [8.064, 9.692, 5.044], [3.216, 5.639, 9.357], [0.899, 9.18, 8.804], [7.376, 5.182, 8.054], [2.453, 4.36, 9.964], [1.65, 8.072, 16.758], [4.192, 2.703, 9.034], [5.016, 6.308, 21.853], [4.685, 8.057, 23.664], [3.537, 9.808, 23.238], [7.494, 4.558, 23.617], [8.969, 4.466, 19.518], [9.938, 8.06, 23.661], [7.537, 9.811, 21.658], [1.083, 1.099, 20.085], [0.873, 1.058, 22.131], [9.344, 9.799, 17.86], [6.13, 4.557, 22.139], [2.398, 2.573, 14.967], [3.54, 2.807, 23.235], [2.242, 4.563, 23.614], [6.129, 2.797, 18.056], [7.543, 6.302, 21.656], [9.556, 6.386, 17.94], [5.185, 0.936, 18.132], [5.013, 2.808, 21.844], [5.011, 9.81, 21.853], [10.264, 6.311, 21.848], [2.241, 1.058, 23.604], [9.938, 4.563, 23.664], [2.76, 9.646, 19.676], [3.724, 4.303, 19.337], [8.793, 6.308, 23.241], [6.128, 1.06, 22.142], [9.936, 1.054, 23.659], [8.791, 2.809, 23.246], [4.674, 1.34, 16.246], [2.288, 2.812, 21.651], [2.378, 2.817, 19.603], [5.298, 4.816, 18.019], [7.543, 2.808, 21.659], [8.827, 0.895, 19.885], [10.264, 2.812, 21.855], [4.076, 6.502, 18.074], [0.922, 3.854, 14.463], [10.257, 9.808, 21.843], [7.496, 8.057, 23.609], [10.405, 4.414, 17.968], [2.288, 9.805, 21.65], [2.292, 6.307, 21.651], [7.644, 2.782, 19.507], [10.462, 8.123, 18.252], [4.682, 1.062, 23.663], [7.941, 6.216, 19.484], [3.54, 6.307, 23.239], [1.18, 4.538, 20.005], [3.011, 6.266, 16.274], [2.69, 6.204, 19.527], [3.624, 8.006, 20.038], [6.875, 6.009, 17.851], [2.579, 0.761, 12.94], [0.878, 4.562, 22.136], [2.272, -0.053, 15.588], [2.244, 8.06, 23.608], [6.471, 4.586, 19.989], [1.16, 8.002, 19.832], [8.791, 9.807, 23.24], [7.494, 1.062, 23.618], [10.291, 1.049, 18.523], [8.944, 8.134, 19.68], [4.684, 4.554, 23.658], [0.877, 8.061, 22.133], [6.126, 8.059, 22.139], [1.62, 5.68, 17.773], [3.626, 1.134, 19.405], [6.728, 10.146, 17.918], [6.34, 1.006, 19.995], [1.37, 10.076, 18.082], [4.621, 9.972, 14.191], [4.244, 4.988, 13.244], [7.69, 9.697, 19.513], [7.528, 1.597, 15.55], [3.798, 9.614, 17.704], [0.604, 8.989, 14.174], [1.131, 2.679, 18.042], [6.074, 8.09, 16.349], [6.519, 8.266, 19.978], [10.154, 4.079, 15.95], [2.128, 5.309, 14.829], [8.865, 6.242, 11.55], [7.862, 5.022, 14.202], [3.615, 1.183, 14.634], [6.279, 7.266, 10.927], [8.42, 6.018, 8.95], [4.61, 4.954, 16.155]]}, "run_times": ["melt and quench of 2 cells with the learned potential PET-MAD, 64 runs (160 atoms): 2,134 to 6,205 s each on 4 vCPUs (AMD EPYC, Intel Xeon).", "r²SCAN relaxation, 126 runs (160 atoms): 122 to 906 s each on 16 vCPUs (AMD EPYC, Intel Xeon).", "HSE06 single point, 4 runs (160 atoms): 405 to 897 s each on 16 vCPUs (AMD EPYC, Intel Xeon)."]}